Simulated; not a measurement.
{"series": "Atoms on a site of Sn, beside a vacancy on a site of S, in monolayer SnS₂", "what_changes": "what is put in", "about": "These values are gathered from the members' own records, and the series may have further members that aren't given here. A pair of members is compared in the methods that have both. The methods disagree on it if two put it in opposite orders, each by more than any stated margin, and it's otherwise too close to tell if one is within that margin. Signs are counted likewise. A percentage is null where the mean size is within the margin. Agreement between methods doesn't show that they're right.", "quantities": [{"quantity": "the neutral defect's formation energy, with every element from its own phase, in eV", "methods_and_checks": ["Plane-wave DFT, of single defects or pairs in free-standing monolayers, in cells of 72 to 252 sites at Γ, with no spin–orbit coupling. Each charge's lowest shape and spin was searched for, and charged cells are corrected to a lone defect. HSE06, r²SCAN+rVV10 and rev-vdW-DF2 are relaxed on their own lattices. The screened hybrid, whose exact exchange follows the sheet's screening, is a single point on HSE06's structure. X_Y is X on a site of Y, v a vacancy, ad an adatom and i an interstitial. The levels missed their lab check, by about 15% of the gap against 12 that were measured on substrates, and ordered those no better than chance. HSE06's type of doping was right in 24 of 26 cases. No formation energy was checked against a measurement."], "members": [{"member": "v_Sn–v_S", "note": "The defect bends or strains the whole cell, so its energies depend on the cell's size, and a substrate would change them.", "HSE06": 4.05, "r²SCAN+rVV10": 4.46, "rev-vdW-DF2": 3.84}, {"member": "Be_Sn–v_S", "HSE06": 0.97, "r²SCAN+rVV10": 1.33, "rev-vdW-DF2": 0.96}, {"member": "C_Sn–v_S", "note": "At the charge 0, r²SCAN+rVV10 has another shape or spin than HSE06, and rev-vdW-DF2 starts from that.", "HSE06": 5.28, "r²SCAN+rVV10": 5.57, "rev-vdW-DF2": 4.64}, {"member": "Na_Sn–v_S", "HSE06": 2.13, "r²SCAN+rVV10": 2.24, "rev-vdW-DF2": 1.87}, {"member": "Mg_Sn–v_S", "HSE06": -0.44, "r²SCAN+rVV10": -0.18, "rev-vdW-DF2": -0.38}, {"member": "Al_Sn–v_S", "note": "In rev-vdW-DF2 a carrier spreads over the cell, unlike in HSE06.", "HSE06": 0.0, "r²SCAN+rVV10": 0.27, "rev-vdW-DF2": -0.12}, {"member": "Si_Sn–v_S", "HSE06": 1.43, "r²SCAN+rVV10": 1.77, "rev-vdW-DF2": 1.17}, {"member": "P_Sn–v_S", "note": "The defect overlaps its images, so this value depends on the cell's size. In r²SCAN+rVV10 it moves by +0.22 eV from Γ to the zone's boundary. In r²SCAN+rVV10 and rev-vdW-DF2 a carrier spreads over the cell, unlike in HSE06.", "HSE06": 3.08, "r²SCAN+rVV10": 3.36, "rev-vdW-DF2": 2.57}, {"member": "Cu_Sn–v_S", "HSE06": 2.3, "r²SCAN+rVV10": 2.77, "rev-vdW-DF2": 2.45}, {"member": "Zn_Sn–v_S", "HSE06": 1.06, "r²SCAN+rVV10": 1.48, "rev-vdW-DF2": 1.23}, {"member": "Ga_Sn–v_S", "HSE06": 1.21, "r²SCAN+rVV10": 1.5, "rev-vdW-DF2": 1.16}, {"member": "Ge_Sn–v_S", "HSE06": 2.28, "r²SCAN+rVV10": 2.62, "rev-vdW-DF2": 1.95}, {"member": "As_Sn–v_S", "HSE06": 2.8, "r²SCAN+rVV10": 3.06, "rev-vdW-DF2": 2.38}, {"member": "Ag_Sn–v_S", "HSE06": 2.94, "r²SCAN+rVV10": 3.23, "rev-vdW-DF2": 2.8}, {"member": "Cd_Sn–v_S", "HSE06": 1.37, "r²SCAN+rVV10": 1.69, "rev-vdW-DF2": 1.47}, {"member": "In_Sn–v_S", "HSE06": 1.32, "r²SCAN+rVV10": 1.48, "rev-vdW-DF2": 1.3}, {"member": "Sb_Sn–v_S", "HSE06": 2.38, "r²SCAN+rVV10": 2.58, "rev-vdW-DF2": 2.0}, {"member": "Pb_Sn–v_S", "HSE06": 1.76, "r²SCAN+rVV10": 1.99, "rev-vdW-DF2": 1.63}, {"member": "Bi_Sn–v_S", "HSE06": 2.28, "r²SCAN+rVV10": 2.44, "rev-vdW-DF2": 1.91}], "agreement": {"margin": 0.1, "all methods": {"on_each_member's_sign": {"agree": 18, "disagree": 1}, "on_each_pair's_order": {"agree": 152, "disagree": 2, "too_close_to_tell": 17}}, "r²SCAN+rVV10 against HSE06": {"on_each_member's_sign": {"agree": 18, "disagree": 0, "too_close_to_tell": 1}, "on_each_pair's_order": {"agree": 159, "disagree": 0, "too_close_to_tell": 12}, "mean_difference": 0.287, "mean_absolute_difference_as_percent_of_the_mean_size": 14.0, "mean_absolute_difference_in_changes_between_members_as_percent_of_their_mean_size": 7.2}, "rev-vdW-DF2 against HSE06": {"on_each_member's_sign": {"agree": 18, "disagree": 0, "too_close_to_tell": 1}, "on_each_pair's_order": {"agree": 153, "disagree": 2, "too_close_to_tell": 16}, "mean_difference": -0.177, "mean_absolute_difference_as_percent_of_the_mean_size": 11.1, "mean_absolute_difference_in_changes_between_members_as_percent_of_their_mean_size": 18.0}}}, {"quantity": "the (+1/0) level, in eV above the middle of each method's own gap", "methods_and_checks": ["Plane-wave DFT, of single defects or pairs in free-standing monolayers, in cells of 72 to 252 sites at Γ, with no spin–orbit coupling. Each charge's lowest shape and spin was searched for, and charged cells are corrected to a lone defect. HSE06, r²SCAN+rVV10 and rev-vdW-DF2 are relaxed on their own lattices. The screened hybrid, whose exact exchange follows the sheet's screening, is a single point on HSE06's structure. X_Y is X on a site of Y, v a vacancy, ad an adatom and i an interstitial. The levels missed their lab check, by about 15% of the gap against 12 that were measured on substrates, and ordered those no better than chance. HSE06's type of doping was right in 24 of 26 cases. No formation energy was checked against a measurement."], "members": [{"member": "v_Sn–v_S", "note": "HSE06's gap is 2.52 eV. In HSE06 the charge +1 is never the lowest (negative U).", "HSE06": -0.2, "screened hybrid": -0.27, "r²SCAN+rVV10": -0.36, "rev-vdW-DF2": -0.09}, {"member": "Be_Sn–v_S", "note": "HSE06's gap is 2.52 eV. At the charge +1, r²SCAN+rVV10 has another shape or spin than HSE06, and rev-vdW-DF2 starts from that. In HSE06 the charge +1 is never the lowest (negative U).", "HSE06": -0.55, "screened hybrid": -0.63, "r²SCAN+rVV10": -0.64, "rev-vdW-DF2": -0.58}, {"member": "C_Sn–v_S", "note": "HSE06's gap is 2.52 eV. At the charge 0, r²SCAN+rVV10 has another shape or spin than HSE06, and rev-vdW-DF2 starts from that.", "HSE06": 0.39, "screened hybrid": 0.41, "r²SCAN+rVV10": 0.24, "rev-vdW-DF2": 0.08}, {"member": "Na_Sn–v_S", "note": "HSE06's gap is 2.52 eV. At the charge +1 the same atoms were 1.3 eV lower as another defect, in HSE06, which isn't counted.", "HSE06": -0.95, "screened hybrid": -0.95, "r²SCAN+rVV10": -0.94, "rev-vdW-DF2": -0.79}, {"member": "Mg_Sn–v_S", "note": "HSE06's gap is 2.52 eV. In HSE06 and the screened hybrid the perfect sheet's own level for trapped holes is deeper than this one or within 0.2 eV of it, so in this step the defect holds them little better, if at all. At the charge +1, r²SCAN+rVV10 has another shape or spin than HSE06, and rev-vdW-DF2 starts from that. In HSE06 the charge +1 is never the lowest (negative U).", "HSE06": -1.17, "screened hybrid": -1.18, "r²SCAN+rVV10": -1.15, "rev-vdW-DF2": -0.94}, {"member": "Al_Sn–v_S", "note": "HSE06's gap is 2.52 eV. In rev-vdW-DF2 a carrier spreads over the cell, unlike in HSE06.", "HSE06": 0.59, "screened hybrid": 0.53, "r²SCAN+rVV10": 0.42, "rev-vdW-DF2": 0.31}, {"member": "Si_Sn–v_S", "note": "HSE06's gap is 2.52 eV.", "HSE06": 0.05, "screened hybrid": 0.06, "r²SCAN+rVV10": 0.04, "rev-vdW-DF2": -0.07}, {"member": "P_Sn–v_S", "note": "HSE06's gap is 2.52 eV. The defect overlaps its images, so this value depends on the cell's size. In r²SCAN+rVV10 it moves by +0.19 eV from Γ to the zone's boundary. In r²SCAN+rVV10, rev-vdW-DF2 and r²SCAN+rVV10 with spin–orbit coupling a carrier spreads over the cell, unlike in HSE06. In HSE06 the charge 0 is never the lowest (negative U).", "HSE06": 0.81, "screened hybrid": 0.75, "r²SCAN+rVV10": 0.61, "rev-vdW-DF2": 0.39}, {"member": "Cu_Sn–v_S", "note": "HSE06's gap is 2.52 eV.", "HSE06": -0.47, "screened hybrid": -0.43, "r²SCAN+rVV10": -0.25, "rev-vdW-DF2": -0.08}, {"member": "Zn_Sn–v_S", "note": "HSE06's gap is 2.52 eV. At the charge +1, r²SCAN+rVV10 has another shape or spin than HSE06, and rev-vdW-DF2 starts from that. In HSE06 the charge +1 is never the lowest (negative U).", "HSE06": -0.92, "screened hybrid": -0.91, "r²SCAN+rVV10": -0.83, "rev-vdW-DF2": -0.68}, {"member": "Ga_Sn–v_S", "note": "HSE06's gap is 2.52 eV.", "HSE06": 0.59, "screened hybrid": 0.53, "r²SCAN+rVV10": 0.42, "rev-vdW-DF2": 0.34}, {"member": "Ge_Sn–v_S", "note": "HSE06's gap is 2.52 eV.", "HSE06": 0.07, "screened hybrid": 0.1, "r²SCAN+rVV10": 0.05, "rev-vdW-DF2": -0.07}, {"member": "As_Sn–v_S", "note": "HSE06's gap is 2.52 eV.", "HSE06": 0.69, "screened hybrid": 0.63, "r²SCAN+rVV10": 0.5, "rev-vdW-DF2": 0.4}, {"member": "Ag_Sn–v_S", "note": "HSE06's gap is 2.52 eV.", "HSE06": -0.24, "screened hybrid": -0.25, "r²SCAN+rVV10": -0.15, "rev-vdW-DF2": -0.01}, {"member": "Cd_Sn–v_S", "note": "HSE06's gap is 2.52 eV. In HSE06 the charge +1 is never the lowest (negative U).", "HSE06": -0.97, "screened hybrid": -0.97, "r²SCAN+rVV10": -0.82, "rev-vdW-DF2": -0.67}, {"member": "In_Sn–v_S", "note": "HSE06's gap is 2.52 eV.", "HSE06": 0.57, "screened hybrid": 0.51, "r²SCAN+rVV10": 0.41, "rev-vdW-DF2": 0.34}, {"member": "Sb_Sn–v_S", "note": "HSE06's gap is 2.52 eV.", "HSE06": 0.63, "screened hybrid": 0.58, "r²SCAN+rVV10": 0.47, "rev-vdW-DF2": 0.38}, {"member": "Pb_Sn–v_S", "note": "HSE06's gap is 2.52 eV.", "HSE06": -0.62, "screened hybrid": -0.63, "r²SCAN+rVV10": -0.62, "rev-vdW-DF2": -0.59}, {"member": "Bi_Sn–v_S", "note": "HSE06's gap is 2.52 eV.", "HSE06": 0.59, "screened hybrid": 0.53, "r²SCAN+rVV10": 0.42, "rev-vdW-DF2": 0.36}], "agreement": {"margin": 0.1, "all methods": {"on_each_member's_sign": {"agree": 13, "disagree": 0, "too_close_to_tell": 6}, "on_each_pair's_order": {"agree": 129, "disagree": 1, "too_close_to_tell": 41}}, "screened hybrid against HSE06": {"on_each_member's_sign": {"agree": 17, "disagree": 0, "too_close_to_tell": 2}, "on_each_pair's_order": {"agree": 149, "disagree": 0, "too_close_to_tell": 22}, "mean_difference": -0.0253, "mean_absolute_difference_as_percent_of_the_mean_size": 6.3, "mean_absolute_difference_in_changes_between_members_as_percent_of_their_mean_size": 5.7}, "r²SCAN+rVV10 against HSE06": {"on_each_member's_sign": {"agree": 17, "disagree": 0, "too_close_to_tell": 2}, "on_each_pair's_order": {"agree": 147, "disagree": 1, "too_close_to_tell": 23}, "mean_difference": -0.0563, "mean_absolute_difference_as_percent_of_the_mean_size": 20.1, "mean_absolute_difference_in_changes_between_members_as_percent_of_their_mean_size": 18.7}, "rev-vdW-DF2 against HSE06": {"on_each_member's_sign": {"agree": 13, "disagree": 0, "too_close_to_tell": 6}, "on_each_pair's_order": {"agree": 130, "disagree": 0, "too_close_to_tell": 41}, "mean_difference": -0.0453, "mean_absolute_difference_as_percent_of_the_mean_size": 38.3, "mean_absolute_difference_in_changes_between_members_as_percent_of_their_mean_size": 37.0}}}, {"quantity": "the (0/-1) level, in eV above the middle of each method's own gap", "methods_and_checks": ["Plane-wave DFT, of single defects or pairs in free-standing monolayers, in cells of 72 to 252 sites at Γ, with no spin–orbit coupling. Each charge's lowest shape and spin was searched for, and charged cells are corrected to a lone defect. HSE06, r²SCAN+rVV10 and rev-vdW-DF2 are relaxed on their own lattices. The screened hybrid, whose exact exchange follows the sheet's screening, is a single point on HSE06's structure. X_Y is X on a site of Y, v a vacancy, ad an adatom and i an interstitial. The levels missed their lab check, by about 15% of the gap against 12 that were measured on substrates, and ordered those no better than chance. HSE06's type of doping was right in 24 of 26 cases. No formation energy was checked against a measurement."], "members": [{"member": "v_Sn–v_S", "note": "HSE06's gap is 2.52 eV. In HSE06 the charge -1 is never the lowest (negative U).", "HSE06": 1.33, "screened hybrid": 1.21, "r²SCAN+rVV10": 1.13, "rev-vdW-DF2": 1.22}, {"member": "Be_Sn–v_S", "note": "HSE06's gap is 2.52 eV.", "HSE06": 1.36, "screened hybrid": 1.3, "r²SCAN+rVV10": 1.18}, {"member": "C_Sn–v_S", "note": "HSE06's gap is 2.52 eV. At the charge 0, r²SCAN+rVV10 has another shape or spin than HSE06, and rev-vdW-DF2 starts from that.", "HSE06": 1.07, "screened hybrid": 1.03, "r²SCAN+rVV10": 1.04, "rev-vdW-DF2": 0.95}, {"member": "Na_Sn–v_S", "note": "HSE06's gap is 2.52 eV.", "HSE06": -0.17, "screened hybrid": -0.17, "r²SCAN+rVV10": -0.14, "rev-vdW-DF2": -0.03}, {"member": "Mg_Sn–v_S", "note": "HSE06's gap is 2.52 eV.", "HSE06": 1.35, "screened hybrid": 1.3, "r²SCAN+rVV10": 1.19}, {"member": "Al_Sn–v_S", "note": "HSE06's gap is 2.52 eV. In rev-vdW-DF2 a carrier spreads over the cell, unlike in HSE06.", "HSE06": 0.88, "screened hybrid": 0.91, "r²SCAN+rVV10": 0.85, "rev-vdW-DF2": 0.74}, {"member": "Si_Sn–v_S", "note": "HSE06's gap is 2.52 eV.", "HSE06": 1.26, "screened hybrid": 1.24, "r²SCAN+rVV10": 1.12, "rev-vdW-DF2": 0.97}, {"member": "P_Sn–v_S", "note": "HSE06's gap is 2.52 eV. The defect overlaps its images, so this value depends on the cell's size. In r²SCAN+rVV10 it moves by -0.16 eV from Γ to the zone's boundary. In r²SCAN+rVV10, rev-vdW-DF2 and r²SCAN+rVV10 with spin–orbit coupling a carrier spreads over the cell, unlike in HSE06. In HSE06 the charge 0 is never the lowest (negative U).", "HSE06": 0.72, "screened hybrid": 0.75, "r²SCAN+rVV10": 0.73, "rev-vdW-DF2": 0.72}, {"member": "Cu_Sn–v_S", "note": "HSE06's gap is 2.52 eV.", "HSE06": 1.09, "screened hybrid": 1.15, "r²SCAN+rVV10": 1.11, "rev-vdW-DF2": 0.98}, {"member": "Zn_Sn–v_S", "note": "HSE06's gap is 2.52 eV.", "HSE06": 1.36, "screened hybrid": 1.31, "r²SCAN+rVV10": 1.2}, {"member": "Ga_Sn–v_S", "note": "HSE06's gap is 2.52 eV.", "HSE06": 0.86, "screened hybrid": 0.9, "r²SCAN+rVV10": 0.83, "rev-vdW-DF2": 0.7}, {"member": "Ge_Sn–v_S", "note": "HSE06's gap is 2.52 eV. At the charge -1, r²SCAN+rVV10 has another shape or spin than HSE06, and rev-vdW-DF2 starts from that.", "HSE06": 1.35, "screened hybrid": 1.33, "r²SCAN+rVV10": 1.21}, {"member": "As_Sn–v_S", "note": "HSE06's gap is 2.52 eV.", "HSE06": 0.78, "screened hybrid": 0.81, "r²SCAN+rVV10": 0.77, "rev-vdW-DF2": 0.66}, {"member": "Ag_Sn–v_S", "note": "HSE06's gap is 2.52 eV.", "HSE06": 0.86, "screened hybrid": 0.91, "r²SCAN+rVV10": 0.99, "rev-vdW-DF2": 0.99}, {"member": "Cd_Sn–v_S", "note": "HSE06's gap is 2.52 eV.", "HSE06": 1.32, "screened hybrid": 1.27, "r²SCAN+rVV10": 1.17}, {"member": "In_Sn–v_S", "note": "HSE06's gap is 2.52 eV.", "HSE06": 0.85, "screened hybrid": 0.89, "r²SCAN+rVV10": 0.82, "rev-vdW-DF2": 0.69}, {"member": "Sb_Sn–v_S", "note": "HSE06's gap is 2.52 eV.", "HSE06": 0.86, "screened hybrid": 0.9, "r²SCAN+rVV10": 0.85, "rev-vdW-DF2": 0.71}, {"member": "Pb_Sn–v_S", "note": "HSE06's gap is 2.52 eV.", "HSE06": 1.37, "screened hybrid": 1.33, "r²SCAN+rVV10": 1.22}, {"member": "Bi_Sn–v_S", "note": "HSE06's gap is 2.52 eV.", "HSE06": 0.83, "screened hybrid": 0.87, "r²SCAN+rVV10": 0.81, "rev-vdW-DF2": 0.69}], "agreement": {"margin": 0.1, "all methods": {"on_each_member's_sign": {"agree": 18, "disagree": 0, "too_close_to_tell": 1}, "on_each_pair's_order": {"agree": 103, "disagree": 0, "too_close_to_tell": 68}}, "screened hybrid against HSE06": {"on_each_member's_sign": {"agree": 19, "disagree": 0}, "on_each_pair's_order": {"agree": 118, "disagree": 0, "too_close_to_tell": 53}, "mean_difference": -0.00474, "mean_absolute_difference_as_percent_of_the_mean_size": 4.1, "mean_absolute_difference_in_changes_between_members_as_percent_of_their_mean_size": 14.6}, "r²SCAN+rVV10 against HSE06": {"on_each_member's_sign": {"agree": 19, "disagree": 0}, "on_each_pair's_order": {"agree": 107, "disagree": 0, "too_close_to_tell": 64}, "mean_difference": -0.0658, "mean_absolute_difference_as_percent_of_the_mean_size": 8.3, "mean_absolute_difference_in_changes_between_members_as_percent_of_their_mean_size": 26.6}, "rev-vdW-DF2 against HSE06": {"on_each_member's_sign": {"agree": 12, "disagree": 0, "too_close_to_tell": 1}, "on_each_pair's_order": {"agree": 44, "disagree": 0, "too_close_to_tell": 34}, "mean_difference": -0.0946, "mean_absolute_difference_as_percent_of_the_mean_size": 15.3, "mean_absolute_difference_in_changes_between_members_as_percent_of_their_mean_size": 35.5}}}]}